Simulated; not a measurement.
{"formula": "BaSbO2Cl", "space_group": "Cmcm", "property": "point defect", "of": {"defect": "K on Ba's site"}, "method": {"name": "r²SCAN supercell at one k-point, searched from several starting structures in PBEsol, relaxed in VASP, given its energies by single points in our DFT code, corrected for its size, and set against HSE06's band edges", "program": "VASP 6.6.1 for the supercells' structures, with our DFT code for their energies, our DFT code for the band edges and the permittivity, and pydefect 0.10.1 for the correction", "known_error": "Twenty-four acceptors' levels were 0.26 eV from measured ones on average, and mostly too deep, and localised holes were up to 0.8 eV too deep; formation energies were 0.5 eV off for Schottky and Frenkel pairs, nearly all in halides, and a like calculation of neutral oxygen vacancies was 0.8 eV off. All those tests but the oxygen vacancies' had VASP's energies for the supercells, and not our DFT code's. The cells weren't relaxed again in our DFT code, which would usually change the energies only slightly."}, "notes": ["Charges from +1 to −1 were calculated, in a supercell of 60 atoms whose images lie 11.1 Å apart. There, at one mean-value k-point, away from Γ, VASP relaxed nine defect structures with PBEsol, and then, with r²SCAN, the best at each charge that the defect held. A relaxation stops, often at its first step in the second functional, once it is predicted to gain under 4 meV more in the first or 8 meV in the second, and that gain is counted. One that runs out of steps may have up to 50 meV left. The size correction (after Kumagai and Oba) uses a static permittivity of 9.1 to 12.3 by axis.", "The remaining notes are on the crystal's structure and ground state.", "The gap in r²SCAN is typically 20 to 30% too narrow, by our tests."], "caution": "Some of these results are doubtful; see the notes after them.", "values": {"host_band_gap_eV": 3.98, "stable_charges": [0, -1], "further_charges_may_be_stable": true, "transition_levels": [{"charges": "0/-1", "above_valence_band_eV": 0.85, "below_conduction_band_eV": 3.13, "kind": "hole localised at the defect"}], "formation_energy_with_fermi_level_at_valence_band_top_eV": {"0": 1.13, "-1": 1.99}, "formation_energy_with_fermi_level_in_mid_gap_eV": 0.0, "growth_for_these_energies": {"favours_the_defect": "most", "chemical_potentials_from_elements_at_0_K_eV": {"K": -2.68, "Ba": -5.27}, "in_equilibrium_with": ["solid BaCl₂ from the Materials Project", "solid BaSb₂O₆ from the Materials Project", "solid KCl from the Materials Project", "solid Sb₂O₃ from the Materials Project"]}, "unpaired_electrons": {"0": 1, "-1": 0}}, "structure": {"cell": {"a": 5.88, "b": 12.924, "c": 5.544}, "sites": [["Ba", "4c", 0, 0.1278, 0.25], ["Sb", "4c", 0, 0.4311, 0.25], ["O", "8e", 0.2837, 0, 0], ["Cl", "4c", 0, 0.7518, 0.25]], "relaxed_in": "r²SCAN", "starting_structure": "a measured one from the Crystallography Open Database"}, "ground_state": {"method": "r²SCAN", "program": "our DFT code", "energy_above_hull_meV_per_atom": 0, "magnetic_order": "none"}, "notes_on_the_results": {"notes": ["Aligned by the mean electrostatic potential, HSE06's valence-band top lies 0.44 eV below r²SCAN's, and its conduction-band bottom 0.23 eV above r²SCAN's, whose gap is 3.31 eV with the supercell's settings. These values leave out spin–orbit coupling, which narrows the ground state's gap by 0.02 eV. Unless it is said below, a deep level stays put while those edges move, so its depth changes by that edge's shift.", "The formation energies and levels are from single points in our DFT code with r²SCAN, at the same k-point, on the structures that VASP relaxed: the perfect cell's and the defect's at charges of +1 and −1, and also as the trapped hole distorts it. The elements' energies are our DFT code's too, as the chemical potentials are. The structures, the spins, the orbitals that decide which states count and the relaxation that follows a capture are VASP's. So are r²SCAN's own gap and band edges above, and the energy by which the perfect crystal traps a carrier, which therefore compares only roughly with the energies here.", "At the level (0/−1) the hole is localised on and around one Sb (one with 4 O neighbours). Its energy is taken from the orbital that it empties, in the distorted cell with that orbital filled, since r²SCAN would spread it out, and moves with the valence-band top from r²SCAN to HSE06. In our tests holes that spread this far over their neighbours came out 0.2 to 0.3 eV too deep in a cell of the usual size. It isn't known whether the defect can turn positive, since no starting structure put a second hole into the first one's distortion.", "At a charge of −1, it has 4 O at 2.81 Å and 4 Cl at 3.19 to 3.43 Å, where Ba had 4 O at 2.73 Å and 4 Cl at 3.18 to 3.35 Å. At a charge of 0 the defect has the localised hole. 32% of its orbital is on one Sb, with 49% in all on four O nearby. The Sb's 4 bonds to O, of 2.06 to 2.09 Å, shorten by 0.07 Å. The Sb moves 0.18 Å relative to those neighbours.", "The following capture's numbers are only for information, and aren't settled, since the carrier is loosely trapped, and in GaN such a one's emission came out 0.8 eV too low. At a charge of 0 the defect can capture an electron from the conduction-band bottom, which frees 3.13 eV. The atoms then move, by 3.4 amu^½ Å in mass-weighted distance, and give 0.84 eV to phonons, so the emission peaks at 2.29 eV. Of that relaxation, 0.27 eV is the correction for the cell's size, mostly for the ions' polarisation beyond it. The motion and its forces are only those within the cell. By the forces that set off that motion, the phonons' mean energy is 54 meV, and so the Huang–Rhys factor is 16. That makes the band 0.50 eV wide at half its height in the cold, and 0.57 eV at 300 K. The two states' parabolas cross 1.6 eV up, which is the classical barrier to capture without light. Any error in HSE06's gap passes into these energies.", "By this method a hole also traps itself in the perfect crystal, by 0.46 eV, so no more than the rest of its depth binds it to the defect.", "With the Fermi level at the valence-band top, the formation energy is 3.02 eV at a charge of +1. By these runs that charge is never stable, and in a larger cell the defect may not keep it.", "Cl₂ and O₂ are taken as no richer than at 1000 K and 1 bar, and all else is at 0 K. With the Fermi level less than 1.99 eV below the conduction-band bottom its energy is below zero, so it would form until it had pushed the Fermi level back.", "Only the nearest neighbours are listed, so longer bonds may be left out. HSE06 often makes so wide a gap too narrow, by a few tenths of an eV or, in the widest, by over 2 eV, so levels may lie further from one edge or both than is given, and one just inside the true gap may be missed. The edges' error also passes into the formation energies of charged states, and of those with a shallow or localised carrier."]}, "run_times": {"this_property": ["Our DFT code, r²SCAN single point (10 atoms, 48 k-points): 7 s on 4 vCPUs (AMD EPYC).", "Our DFT code, HSE06 single point with band energies (10 atoms, 36 k-points, bands at 3 k-points): 43 s on 16 vCPUs (AMD EPYC).", "Our DFT code, r²SCAN single point with band energies (10 atoms, 90 k-points, bands at 4 k-points): 10 s on 4 vCPUs (AMD EPYC).", "Our DFT code, r²SCAN DFPT Γ-point phonons, permittivity and Born charges with their ground state (10 atoms, 48 k-points, further k-points of its own for the field's response): 26 s on 16 vCPUs (AMD EPYC).", "pydefect, finite-size charge corrections, 17 runs: 2 to 4 s each on 4 vCPUs, summing to 45 s.", "Our DFT code, r²SCAN single point, 4 runs (60 atoms, 1 k-point): from 22 s (charged cell) to 65 s on 4 vCPUs (Intel Xeon), summing to 2.3 min.", "Our DFT code, r²SCAN single point with band energies (10 atoms, 90 k-points, bands at 16 k-points): 23 s on 4 vCPUs (Intel Xeon).", "Its runs, timed or not, include those on the perfect crystal, and any on an element, but not those behind its hull of competing phases."]}}